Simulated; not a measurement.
{"formula": "MnRu6Si5", "space_group": "Cmmm", "property": "altermagnetism and spin splitting", "method": {"name": "r²SCAN", "program": "dft", "known_error": "Its classing of a given order agreed with a second analysis for all 137 antiferromagnets in our tests, so it is as sure as the calculated order and structure."}, "notes": ["The remaining notes are on the crystal's structure and ground state.", "r²SCAN can give a metal moments that are too large, or that the real one lacks, and can choose the wrong order."], "values": {"is_altermagnet": false, "largest_spin_moment_within_a_sphere_μB": 3.55}, "structure": {"cell": {"a": 4.127, "b": 12.423, "c": 5.845}, "sites": [["Mn", "2a", 0, 0, 0], ["Ru", "4l", 0, 0.5, 0.2602], ["Ru", "8n", 0, 0.17, 0.2533], ["Si", "2d", 0, 0, 0.5], ["Si", "4i", 0, 0.3377, 0], ["Si", "4j", 0, 0.3323, 0.5]], "relaxed_in": "r²SCAN", "starting_structure": "a calculated one from the Alexandria database"}, "ground_state": {"method": "r²SCAN", "program": "dft", "energy_above_hull_meV_per_atom": 5, "magnetic_order": "antiferromagnetic"}, "notes_on_the_results": {"notes": ["In the calculated order, spins are parallel out to 4.13 Å, and opposed in all of the Mn–Mn pairs at 5.84 Å and in all at 6.55 Å. The real crystal's pattern can be another.", "It isn't an altermagnet, since a translation takes one spin's atoms to the other's, which makes the two spins' bands the same at every k-point. None of the orders that were searched is one."]}}